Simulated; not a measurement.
{"formula": "Tl6SeI4", "space_group": "P4/mnc", "property": "relaxed structure and ground state", "method": {"name": "SCAN", "program": "VASP 6.6.1", "in_general": "The crystal is relaxed with density functional theory in VASP, a plane-wave PAW code, using SCAN, a meta-GGA functional, with spin. DFT starts from a learned potential's guess (PET-MAD or PET-OMat) where that lies near the starting structure, and from the starting structure too where the guess goes far. A few collinear magnetic orders are tried wherever a moment survives, and the relaxation keeps the starting symmetry unless such an order lowers it. All this is at 0 K, for perfectly ordered crystals, without zero-point energy, spin–orbit coupling, a Hubbard U or long-range dispersion forces. VASP gives the energies, forces and stresses, and our own optimiser moves the atoms and the cell, with the stress corrected for the finite cutoff.", "caveats": ["Spin–orbit coupling, which is left out, may narrow this gap. In our tests on 202 insulators with thallium, pooled over methods from PBE and r²SCAN to hybrids and G₀W₀, it took 0.15 eV off the gap in the median, and up to 1.0."]}, "structure": {"cell": {"a": 9.286, "c": 9.766}, "sites": [["Tl", "4e", 0, 0, 0.3038], ["Tl", "8h", 0.1016, 0.3142, 0], ["Se", "2a", 0, 0, 0], ["I", "8g", 0.1677, 0.6677, 0.25]], "relaxed_in": "SCAN", "starting_structure": "a measured one from the Crystallography Open Database", "before_relaxation": {"space_group": "P4/mnc", "cell": {"a": 9.178, "c": 9.675}, "sites": [["Tl", "4e", 0, 0, 0.3054], ["Tl", "8h", 0.1095, 0.317, 0], ["Se", "2a", 0, 0, 0], ["I", "8g", 0.163, 0.663, 0.25]]}}, "values": {"volume_Å3_per_atom": 38.27, "density_g_per_cm3": 7.15, "formation_energy_eV_per_atom": -0.614, "band_gap_eV": 1.78, "least_direct_gap_eV": 1.78, "magnetic_order": "none"}, "measured": ["Measured at an unlisted temperature: a = 9.178 Å and c = 9.675 Å (Johnsen et al., Journal of the American Chemical Society, 2011; COD 4106340). The relaxed volume is 3.3% larger. In the measured cell, the relaxed fractional coordinates put every atom within 0.08 Å of its measured place."], "notes_on_the_results": {"notes": ["Relaxed Tl₆SeI₄: space group P4/mnc, 22 atoms in the primitive cell, 38.27 Å³ per atom, 7.15 g/cm³", "Neighbours: Tl1 has 1 Se at 2.97 Å and 4 I at 3.50 Å. Tl2 has 1 Se at 3.07 Å, 6 I (2 at 3.50, 2 at 3.52 and 2 at 4.14 Å) and 1 Tl at 3.93 Å. Se has 6 Tl (2 at 2.97 and 4 at 3.07 Å). I has 8 Tl (4 at 3.50, 2 at 3.52 and 2 at 4.14 Å). The shortest Tl–Tl distance is 3.83 Å.", "Formation energy: −0.614 eV per atom, from hcp Tl (space group P6_3/mmc), trigonal Se (space group P3_121) and solid I₂ (space group Cmce).", "Magnetism: no moments survive from a start with parallel spins.", "Band gap (SCAN): 1.78 eV, direct, at Γ. Spin–orbit coupling, which is left out, may narrow this gap. In our tests on 202 insulators with thallium, pooled over methods from PBE and r²SCAN to hybrids and G₀W₀, it took 0.15 eV off the gap in the median, and up to 1.0."]}, "run_times": {"this_calculation": ["VASP, SCAN single point (22 atoms, 8 k-points, spin-polarised, light settings): 14 min on 4 vCPUs (AMD EPYC).", "The learned potential PET-OMat, finite-difference Hessian to precondition DFT's relaxation, 2 runs (22 atoms): 10 to 13 s each on 4 vCPUs (AMD EPYC).", "VASP, SCAN relaxation, 2 runs (22 atoms): 14 min (36 k-points, 3 steps) and 21 min (8 k-points, 10 steps) on 16 vCPUs (AMD EPYC).", "VASP, SCAN single point with band energies (22 atoms, 3×3×3 k-mesh, bands at 57 k-points): 26 min on 16 vCPUs (AMD EPYC).", "Together these used 17 vCPU-hours."]}}